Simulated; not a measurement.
{"formula": "GaAlAs2", "space_group": "P-4m2", "property": "a dopant's or impurity's charge states, levels and formation energy", "of": {"defect": "Pb on Al's site"}, "series": ["Guests on Al's site in GaAlAs2 (P-4m2)", "Pb on Al's site in different crystals"], "results": {"r²SCAN": {"method": {"name": "r²SCAN supercell at one k-point, searched from several starting structures in PBEsol, corrected for its size, and set against HSE06's band edges, with the energies of the states that are stable or nearly so from a larger supercell of 96 atoms at four k-points", "program": "VASP 6.6.1 for the supercells and the alignment of the band edges, and our DFT code for the host's permittivities, gap in HSE06 and competing phases, with our own scripts for the search, the relaxations and the size correction", "known_error": "As it's run here, 16 levels of single donors were 0.12 eV from measured ones on average, or 39% of their mean depth. It gave no value for 4 more, which may be the harder ones. The tests of the method as it's run here weren't blind: the calculation, and our rules for which values count, were refined after results on those cases had been seen, though nothing was fitted to them. With earlier builds and no larger supercell, a blind test missed our pass mark on 20 donors, whose depths were 0.15 eV from measured ones on average (75% of the mean depth). Formation energies were checked only for 8 interstitial 3d metals in Si, and were 0.43 eV (16%) from measured ones on average, and mostly too low.", "formation_energies": "They are VASP's, all raised by 0.02 eV, which is our DFT code's difference from it on single points at a charge of +1, each with its own elements. That is because VASP's PAW files here are lighter."}, "values": {"host_band_gap_in_HSE06_eV": 1.85, "stable_charges": [1, 0, -1], "transition_levels": [{"charges": "+1/0", "above_valence_band_eV": 1.39, "below_conduction_band_eV": 0.46}, {"charges": "0/-1", "above_valence_band_eV": 1.8, "below_conduction_band_eV": 0.04}], "formation_energy_with_fermi_level_at_valence_band_top_eV": {"+1": 0.03, "0": 1.42, "-1": 3.22}, "formation_energy_with_fermi_level_in_mid_gap_eV": 0.95, "growth_for_these_energies": {"favours_the_defect": "most", "chemical_potentials_from_elements_at_0_K_eV": {"Pb": -0.18, "Al": -1.24}, "in_equilibrium_with": ["solid PbAs₇ (structure by analogy)", "solid Pb₃As₂ from Alexandria", "solid AlAs from the Materials Project"]}, "unpaired_electrons": {"+1": 0, "0": 1, "-1": 0}, "capture_of_a_carrier": {"check_of_the_relaxation_energy": {"method": "r²SCAN in VASP, on its own structures, corrected for each cell's size", "in_the_first_supercell_at_one_k_point_eV": 0.18, "in_96_atoms_with_four_k_points_eV": 0.19}, "charge_before": 0, "captures": "hole", "zero_phonon_line_eV": 1.39, "relaxation_energy_eV": 0.18, "mean_phonon_energy_meV": 26, "huang_rhys_factor": 7.2, "classical_barrier_to_nonradiative_capture_eV": 1.97, "emission_peak_if_radiative_eV": 1.21, "emission_width_at_300_K_eV": 0.24}}, "bader_charges": {"method": "Bader's partition of r²SCAN's density in our DFT code, on VASP's structures and spins, in units of e. They are usually much smaller than formal charges.", "by_the_cell's_charge": {"+1": {"guest": 0.61, "atom_that_it_replaces": 2.11, "nearest_neighbours": [{"element": "As", "count": 4, "mean_charge": -0.98, "in_the_perfect_crystal": -1.45}]}, "0": {"guest": 0.59, "atom_that_it_replaces": 2.11, "nearest_neighbours": [{"element": "As", "count": 4, "mean_charge": -1.09, "in_the_perfect_crystal": -1.45}]}, "−1": {"guest": 0.58, "atom_that_it_replaces": 2.11, "nearest_neighbours": [{"element": "As", "count": 4, "mean_charge": -1.16, "in_the_perfect_crystal": -1.45}]}}}, "second_code": {"method": "Our DFT code repeated the stable states in r²SCAN as single points on VASP's structures and spins, with its own PAW files and its own energies of the elements. It then searched each for a lower electronic state, with the spin free and the atoms held. The structures, the band edges, any change in a larger supercell and any hydrogen-like estimate are taken from the first calculation, so those aren't checked.", "levels_above_valence_band": {"(+1/0)": {"VASP_eV": 1.39, "dft_eV": 1.4, "difference_as_percent_of_the_gap": 0.4}, "(0/−1)": {"VASP_eV": 1.8, "dft_eV": 1.8, "difference_as_percent_of_the_gap": 0.1}}, "formation_energy_from_the_elements_in_mid_gap": {"VASP_eV": 1.99, "dft_eV": 2.01, "difference_as_percent": 1.1}, "search_by_charge": {"+1": "It found no state more than 0.05 eV lower.", "0": "It found no state more than 0.05 eV lower.", "−1": "It found no state more than 0.05 eV lower."}}, "g0w0": {"method": "Our DFT code ran G₀W₀ from r²SCAN, without spin–orbit coupling, on the host's own cell, with a k-mesh of 4×4×3, and on the defect's closed shells, with the supercell's 48 sites and one k-point. A closed shell's quasiparticle gives the level with the atoms held, and our own code corrects that for the cell's size, taking its charge as a point. VASP's energy of the relaxation that follows is added where an electron leaves, and subtracted where one arrives. A level that takes several electrons at once is the mean of its steps. These levels weren't converged in the cell's size or checked against measurements, and a d or f level can depend strongly on the functional from which G₀W₀ starts.", "host's_gap_eV": 2.04, "levels": {"(+1/0)": {"r²SCAN's_level_as_percent_of_HSE06's_gap": 75, "G₀W₀'s_level_above_its_valence_band_eV": 1.5, "as_percent_of_its_gap": 73, "steps": [{"from_charge": 1, "to_charge": 0, "G₀W₀'s_level_with_the_atoms_held_eV": 1.67, "r²SCAN's_relaxation_energy_eV": 0.19, "change_in_a_larger_supercell_eV": 0.02}]}, "(0/−1)": {"r²SCAN's_level_as_percent_of_HSE06's_gap": 98, "G₀W₀'s_level_above_its_valence_band_eV": 1.91, "as_percent_of_its_gap": 94, "steps": [{"from_charge": -1, "to_charge": 0, "G₀W₀'s_level_with_the_atoms_held_eV": 1.37, "r²SCAN's_relaxation_energy_eV": 0.53, "change_in_a_larger_supercell_eV": 0.01}]}}}}, "HSE06": {"method": {"name": "HSE06 supercell at one k-point, with the atoms relaxed from where r²SCAN left them after a search in PBEsol, and corrected for its size, with r²SCAN's changes of energy in a larger supercell of 96 atoms at four k-points", "program": "Our DFT code, after the semilocal runs in VASP 6.6.1, with our own scripts for the search, the relaxations and the size correction", "known_error": "As it's run here, 19 levels of single donors were 0.10 eV from measured ones on average, or 32% of their mean depth. It gave no value for 1 more, which may be the harder ones. The tests of the method as it's run here weren't blind: the calculation, and our rules for which values count, were refined after results on those cases had been seen, though nothing was fitted to them. With an earlier build of VASP, no larger supercell and the atoms held, a blind test missed our pass mark on 20 donors, whose depths were 0.13 eV from measured ones on average (59% of the mean depth)."}, "values": {"host_band_gap_eV": 1.85, "stable_charges": [1, 0, -1], "transition_levels": [{"charges": "+1/0", "above_valence_band_eV": 1.48, "below_conduction_band_eV": 0.36}, {"charges": "0/-1", "above_valence_band_eV": 1.8, "below_conduction_band_eV": 0.04}]}}, "DD-RSH-CAM": {"method": {"name": "DD-RSH-CAM supercell at one k-point, with the atoms relaxed from where r²SCAN left them after a search in PBEsol, and corrected for its size, with r²SCAN's changes of energy in a larger supercell of 96 atoms at four k-points", "program": "Our DFT code, after the semilocal runs in VASP 6.6.1, with our own scripts for the search, the relaxations and the size correction", "known_error": "As it's run here, 20 levels of single donors were 0.15 eV from measured ones on average, or 50% of their mean depth, and mostly too deep. The tests of the method as it's run here weren't blind: the calculation, and our rules for which values count, were refined after results on those cases had been seen, though nothing was fitted to them. With an earlier build of VASP, no larger supercell and the atoms held, a blind test missed our pass mark on 17 donors, whose depths were 0.19 eV from measured ones on average (79% of the mean depth)."}, "values": {"host_band_gap_eV": 2.01, "stable_charges": [1, 0, -1], "transition_levels": [{"charges": "+1/0", "above_valence_band_eV": 1.56, "below_conduction_band_eV": 0.45}, {"charges": "0/-1", "above_valence_band_eV": 1.85, "below_conduction_band_eV": 0.17}], "capture_of_a_carrier": {"check_of_the_relaxation_energy": {"method": "r²SCAN in VASP, on its own structures, corrected for each cell's size", "in_the_first_supercell_at_one_k_point_eV": 0.18, "in_96_atoms_with_four_k_points_eV": 0.19}, "charge_before": 0, "captures": "hole", "zero_phonon_line_eV": 1.56, "relaxation_energy_eV": 0.21, "mean_phonon_energy_meV": 27, "huang_rhys_factor": 7.8, "classical_barrier_to_nonradiative_capture_eV": 2.2, "emission_peak_if_radiative_eV": 1.35, "emission_width_at_300_K_eV": 0.25}}}}, "formation_energy_from_the_elements_in_mid_gap": {"about": "The guest comes from its element at 0 K, and any atom that it replaces returns to its own, so no compound limits their chemical potentials. The Fermi level is in the middle of HSE06's gap, and each method has its own lowest charge there. The elements have r²SCAN's structures and magnetic orders in each method, but for weak moments and moves worth under 0.05 eV, and any change that r²SCAN found in a larger supercell is added in each. Unless it's noted otherwise, the r²SCAN and rev-vdW-DF2 values are VASP's, shifted by our DFT code's difference from it on single points in r²SCAN. The HSE06 value comes from the same code and supercells as its levels, with no dispersion forces. The rev-vdW-DF2 value comes from single points in VASP on r²SCAN's structures and spins, at each charge within 0.5 eV of the lowest in r²SCAN. HSE06's and rev-vdW-DF2's formation energies haven't been checked against measurements.", "r²SCAN": {"program": "VASP, shifted towards our DFT code", "charge": 1, "energy_eV": 2.01}, "HSE06": {"program": "our DFT code", "charge": 1, "energy_eV": 2.07, "by_charge_with_fermi_level_at_valence_band_top_eV": {"+1": 1.14, "0": 2.63, "−1": 4.43}}, "rev-vdW-DF2": {"program": "VASP, shifted towards our DFT code", "charge": 1, "energy_eV": 2.12}, "agreement": {"on_the_sign": "they agree", "spread_eV": 0.11, "spread_as_percent_of_the_mean_size": 5}}, "explaining_quantities": {"about": "These are for the first supercell, and the charges that came out stable, except those whose energy is only an estimate. Each functional relaxes from the last one's structure, and stops once it's predicted to gain under 8 meV more (16 in r²SCAN, after its first step), so distances may be a few hundredths of an Å off its own minimum, or still the last one's. One k-point can split bonds that should be equal, by as much as 6% for a soft centre in a narrow gap, and so a splitting of that size doesn't show a real distortion. A guest's move off its site may be false too. Orbitals are Kohn–Sham ones at the supercell's one k-point, which misses the band edges, and count from that functional's own valence-band top with no correction for the cell's charge, so they aren't transition levels. The nearest atoms needn't all be bonded.", "host_band_edges_on_r²SCAN's_structure_with_the_mean_potentials_aligned": {"r²SCAN": {"valence_band_top_eV": 0.0, "conduction_band_bottom_eV": 1.45}, "HSE06": {"valence_band_top_eV": -0.2, "conduction_band_bottom_eV": 1.65}}, "host_static_permittivity_in_r²SCAN_principal_values": [11.8, 11.8, 11.8], "r²SCAN": {"moments_and_shares": "within VASP's atomic spheres", "nearest_atoms_of_the_replaced_atom_Å": {"As": [2.45, 2.45, 2.46, 2.45]}, "by_charge": {"+1": {"no_atom_moved_in_this_functional": true, "nearest_atoms_Å": {"As": [2.67, 2.67, 2.67, 2.68]}, "guest_off_its_site_Å": 0.02, "largest_move_of_a_host_atom_Å": 0.23, "the_cell's_moment_μB": 0, "highest_filled_orbital": {"eV": -0.19, "percent_on_the_guest": 1}, "lowest_empty_orbital": {"eV": 1.41, "percent_on_the_guest": 25}}, "0": {"no_atom_moved_in_this_functional": true, "nearest_atoms_Å": {"As": [2.73, 2.74, 2.74, 2.75]}, "guest_off_its_site_Å": 0.05, "largest_move_of_a_host_atom_Å": 0.33, "the_cell's_moment_μB": 1, "moment_on_the_guest_μB": 0.1, "highest_filled_orbital": {"eV": 1.22, "percent_on_the_guest": 24}, "lowest_empty_orbital": {"eV": 1.58, "percent_on_the_guest": 24}}, "-1": {"nearest_atoms_Å": {"As": [2.78, 2.79, 2.81, 3.06]}, "guest_off_its_site_Å": 0.49, "largest_move_of_a_host_atom_Å": 1.06, "the_cell's_moment_μB": 0, "highest_filled_orbital": {"eV": 0.98, "percent_on_the_guest": 16}, "lowest_empty_orbital": {"eV": 2.1, "percent_on_the_guest": 4}}}}, "HSE06": {"moments_and_shares": "Hirshfeld's and Voronoi's, in our DFT code", "nearest_atoms_of_the_replaced_atom_Å": {"As": [2.45, 2.45, 2.46, 2.45]}, "by_charge": {"+1": {"nearest_atoms_Å": {"As": [2.64, 2.64, 2.65, 2.65]}, "guest_off_its_site_Å": 0.02, "largest_move_of_a_host_atom_Å": 0.2, "the_cell's_moment_μB": 0, "highest_filled_orbital": {"eV": -0.23, "percent_on_the_guest": 1}, "lowest_empty_orbital": {"eV": 1.89, "percent_on_the_guest": 15}}, "0": {"no_atom_moved_in_this_functional": true, "nearest_atoms_Å": {"As": [2.73, 2.74, 2.74, 2.75]}, "guest_off_its_site_Å": 0.05, "largest_move_of_a_host_atom_Å": 0.33, "the_cell's_moment_μB": 1, "moment_on_the_guest_μB": 0.11, "highest_filled_orbital": {"eV": 1.32, "percent_on_the_guest": 14}, "lowest_empty_orbital": {"eV": 1.94, "percent_on_the_guest": 14}}, "-1": {"nearest_atoms_Å": {"As": [2.79, 2.79, 2.8, 3.02]}, "guest_off_its_site_Å": 0.51, "largest_move_of_a_host_atom_Å": 1.05, "the_cell's_moment_μB": 0, "highest_filled_orbital": {"eV": 1.03, "percent_on_the_guest": 10}, "lowest_empty_orbital": {"eV": 2.45, "percent_on_the_guest": 5}}}}, "DD-RSH-CAM": {"moments_and_shares": "Hirshfeld's and Voronoi's, in our DFT code", "nearest_atoms_of_the_replaced_atom_Å": {"As": [2.45, 2.45, 2.45, 2.45]}, "by_charge": {"+1": {"nearest_atoms_Å": {"As": [2.65, 2.65, 2.65, 2.66]}, "guest_off_its_site_Å": 0.02, "largest_move_of_a_host_atom_Å": 0.21, "the_cell's_moment_μB": 0, "highest_filled_orbital": {"eV": -0.22, "percent_on_the_guest": 1}, "lowest_empty_orbital": {"eV": 2.01, "percent_on_the_guest": 14}}, "0": {"no_atom_moved_in_this_functional": true, "nearest_atoms_Å": {"As": [2.73, 2.74, 2.74, 2.74]}, "guest_off_its_site_Å": 0.05, "largest_move_of_a_host_atom_Å": 0.33, "the_cell's_moment_μB": 1, "moment_on_the_guest_μB": 0.12, "highest_filled_orbital": {"eV": 1.35, "percent_on_the_guest": 14}, "lowest_empty_orbital": {"eV": 2.07, "percent_on_the_guest": 13}}, "-1": {"nearest_atoms_Å": {"As": [2.79, 2.79, 2.8, 3.01]}, "guest_off_its_site_Å": 0.53, "largest_move_of_a_host_atom_Å": 1.06, "the_cell's_moment_μB": 0, "highest_filled_orbital": {"eV": 1.04, "percent_on_the_guest": 10}, "lowest_empty_orbital": {"eV": 2.52, "percent_on_the_guest": 5}}}}}, "structure": {"host": {"relaxed_in": "r²SCAN", "relaxed_by": "our DFT code", "cell": {"a": 4.014, "c": 5.669}, "sites": [["Ga", "1a", 0, 0, 0], ["Al", "1c", 0.5, 0.5, 0.5], ["As", "2g", 0, 0.5, 0.2507]], "starting_structure": "an ordered model of a disordered alloy, made by putting other elements into a structure from the Materials Project or the Crystallography Open Database and relaxing it with the learned potential PET-OMat"}, "defect_in_r²SCAN": {"supercell_vectors_Å": [[-4.014, -8.028, -5.669], [4.014, -8.028, 5.669], [-8.028, 4.014, 5.669]], "the_16_nearest_atoms_from_the_guest_by_charge_Å": {"+1": [["As", 0.0, 2.16, 1.56], ["As", 2.18, 0.01, -1.54], ["As", -0.01, -2.16, 1.57], ["As", -2.19, -0.01, -1.54], ["Al", 0.0, -4.04, 0.0], ["Al", -0.01, 4.05, 0.0], ["Al", 4.06, 0.01, 0.05], ["Ga", 2.01, -2.06, -2.86], ["Ga", 2.01, 2.07, -2.87], ["Ga", -2.03, 2.05, -2.87], ["Al", -4.07, -0.01, 0.03], ["Ga", 2.05, -2.01, 2.9], ["Ga", -2.03, -2.06, -2.88], ["Ga", 2.06, 2.01, 2.9], ["Ga", -2.06, 2.02, 2.9], ["Ga", -2.07, -2.02, 2.91]], "0": [["As", -0.06, -2.22, 1.59], ["As", -0.05, 2.24, 1.58], ["As", -2.23, -0.01, -1.58], ["As", 2.21, 0.01, -1.63], ["Al", 4.01, 0.03, 0.01], ["Al", -0.04, -4.03, 0.0], ["Al", -0.07, 4.04, -0.01], ["Ga", 1.99, -2.03, 2.88], ["Ga", 2.0, 2.06, 2.89], ["Ga", 1.99, -2.05, -2.91], ["Ga", 1.98, 2.06, -2.92], ["Al", -4.1, -0.02, -0.04], ["Ga", -2.1, 2.04, 2.88], ["Ga", -2.09, 2.03, -2.9], ["Ga", -2.11, -2.03, 2.89], ["Ga", -2.09, -2.04, -2.91]], "-1": [["As", -0.51, -2.13, 1.71], ["As", -0.48, 2.18, 1.67], ["As", -2.46, 0.0, -1.35], ["As", 2.37, 0.03, -1.94], ["Al", 3.63, 0.04, 0.13], ["Ga", 1.57, -2.07, -2.79], ["Ga", 1.56, 2.13, -2.78], ["Ga", 1.52, -2.02, 3.03], ["Ga", 1.55, 2.11, 2.99], ["Al", -0.45, -4.01, 0.21], ["Al", -0.47, 4.06, 0.18], ["Ga", -2.47, -2.0, -2.72], ["Ga", -2.49, 2.03, -2.68], ["As", 3.51, -1.97, 1.55], ["As", 3.53, 2.05, 1.54], ["Al", -4.4, -0.04, 0.09]]}}}, "notes": {"on all the methods": ["Charges from +1 to −1 were calculated, in a supercell of 48 atoms whose images lie 10.6 Å apart. There, at one mean-value k-point, away from Γ, VASP relaxed 34 defect structures with PBEsol, and then, with r²SCAN, the best at each charge that the defect held. A relaxation stops, often at its first step in the second functional, once it is predicted to gain under 4 meV more in the first or 8 meV in the second (16 after its first step), and that gain is counted. One that runs out of steps may have up to 50 meV left. The size correction (after Kumagai and Oba) uses a static permittivity of 11.8. Of the structures in PBEsol, 20 began from random distortions, at charges of +1, 0 and −1. Where PBEsol left other forms near the best there, the lowest few were relaxed in r²SCAN too. Last, two in PBEsol began from the best structure of a nearby charge. That stage found no clearly lower state that is counted. Since the first supercell's size can decide between close structures, two more of them, at a charge of −1, were relaxed in r²SCAN in a larger one too. No clearly lower state came of that.", "Spin–orbit coupling is left out, and could move a level in the 6p shell of Pb by half an eV or more, though hardly one in its 6s shell.", "Only the nearest neighbours are listed, so longer bonds may be left out.", "Every value leaves out spin–orbit coupling, which in r²SCAN narrows the host's gap by 0.10 eV (7%).", "The host was relaxed with its symmetry kept. On a coarser k-mesh that both codes took, VASP's gap with the supercell's PAW files differs from our DFT code's in HSE06 by −0.003 eV (−0.2%), and in DD-RSH-CAM by −0.003 eV (−0.2%).", "DD-RSH-CAM's share of exact exchange comes from the electronic permittivity in r²SCAN, and wasn't made self-consistent. Fitted to the screening in the random-phase approximation on r²SCAN's bands, its inverse range is 1.20 Å⁻¹.", "The search can still miss a lower structure. In 91 settled defects of a random sample, twelve further random starting structures at each charge that they held lowered the least energy at some Fermi level by over 0.1 eV in 11, in r²SCAN's first supercell. The median of those falls was 0.4 eV (17% of the gap), and the largest 1.9 eV. Counting unstable charges too, 27 of 424 states fell by over 0.1 eV. This record's values include no such further random structures.", "To scale any error here, 0.1 eV is 5.4% of this crystal's gap in HSE06. The tests and other runs of ours that the methods' notes cite mostly used earlier builds of the programs."], "on r²SCAN": ["Aligned by the mean electrostatic potential, HSE06's valence-band top lies 0.20 eV below r²SCAN's, and its conduction-band bottom 0.19 eV above r²SCAN's, whose gap is 1.45 eV with the supercell's settings. Unless it is said below, a deep level stays put while those edges move, so its depth changes by that edge's shift.", "With r²SCAN, VASP also relaxed the states that are stable or nearly so in a larger supercell, of 96 atoms whose images lie 13.9 Å apart, and corrected them likewise. That changed their energies by −0.03 eV at +1, −0.02 eV at 0 and 0.00 eV at −1. In that cell they and the perfect crystal were last relaxed with four k-points in place of one, which by itself changed their energies by up to 0.06 eV. The results include those changes, while the structures and the relaxation that follows a capture are the first cell's. Any other charge takes the change of the nearest one that was repeated. Counting from the valence-band top, the first cell alone gave (+1/0) at 1.37 eV; (0/−1) at 1.79 eV.", "At a charge of +1, it has 4 As at 2.67 Å, where Al had 4 As at 2.45 Å. At a charge of 0, with one unpaired electron and 86% of the atoms' spin on four As and one Pb, it has 4 As at 2.74 Å, where Al had 4 As at 2.45 Å. At a charge of −1, it has 4 As at 2.78 to 3.06 Å, where Al had 4 As at 2.45 Å, and lies 0.5 Å off the site, and one As atom has moved 1.1 Å away from the defect's site.", "These energies put the crystal 4 meV per atom above its competing phases of other formulas, which is within the functional's error, so it is taken as level with them, which narrows the chemical potentials' range or fixes them.", "At a charge of 0 the defect can capture a hole from the valence-band top, which frees 1.39 eV. The atoms then move, by 2.0 amu^½ Å in mass-weighted distance, and give 0.18 eV to phonons, so the emission peaks at 1.21 eV. Of that relaxation, 0.03 eV is the correction for the cell's size, mostly for the ions' polarisation beyond it. The motion and its forces are only those within the cell. By the forces that set off that motion, the phonons' mean energy is 26 meV, and so the Huang–Rhys factor is 7.2. That makes the band 0.16 eV wide at half its height in the cold, and 0.24 eV at 300 K. The two states' parabolas cross 2.0 eV up, which is the classical barrier to capture without light. Any error in HSE06's gap passes into these energies. Stiff modes rule the phonons' mean energy, so the Huang–Rhys factor is a lower bound. In our tests of an earlier version of this method in GaN, emission peaks were 0.15 to 0.9 eV too low, or 4 to 26% of its gap.", "These further numbers aren't settled. At a charge of 0 the search for a trapped electron found one that is bound by 0.51 eV, but only 24% of it lies on its leading atom. The distortion that traps the electron costs 0.20 eV, so that its light would peak at 1.14 eV.", "The level (0/−1) lies inside r²SCAN's own conduction band, and would leave the gap if it moved with that edge to HSE06's. The level (0/−1) lies so near the conduction-band bottom that the charge −1 may not be stable.", "The chemical potentials rest on energies at 0 K in r²SCAN, by our DFT code, of the elements, the host and any competing phases, each relaxed within its symmetry and searched for lower magnetic states in small cells. Those phases were picked from lists of known and predicted crystals by earlier calculations and learned potentials' estimates, so one may have been missed. Unmeasured cells that seem to be only the host with a little of the guest weren't counted.", "The potentials depend on a compound of which our lists have no measured structure. If it isn't really so stable, the defect would usually cost less."], "on HSE06": ["Our DFT code then relaxed the perfect cell and three of the defect's structures in HSE06, on the same lattice. The perfect cell's atoms hardly moved. The valence-band top and the gap of 1.85 eV are HSE06's by our DFT code for the crystal's own cell, whose atoms were relaxed likewise, but on a k-mesh and with its symmetry kept. That hardly changed the gap.", "At each structure's end our DFT code searched for a lower electronic state, with the net spin free. The atoms were held in that search, so it can miss a state that is lower only once they have moved. For the states that count it found none more than 0.03 eV lower.", "With r²SCAN, VASP also relaxed the states that are stable or nearly so in a larger supercell, of 96 atoms whose images lie 13.9 Å apart, and corrected them likewise. That changed their energies by −0.03 eV at +1, −0.02 eV at 0 and 0.00 eV at −1. In that cell they and the perfect crystal were last relaxed with four k-points in place of one, which by itself changed their energies by up to 0.06 eV. HSE06 wasn't run in that cell, and its energies at those charges are given the same changes. Any other charge takes the change of the nearest one that was repeated.", "Counting from the valence-band top, the study from r²SCAN's energies, in the same gap, has (+1/0) at 1.39 eV; (0/−1) at 1.80 eV.", "At a charge of +1, it has 4 As at 2.64 Å, where Al had 4 As at 2.45 Å. At a charge of 0, with one unpaired electron and 66% of the atoms' spin on four As and one Pb, it has 4 As at 2.74 Å, where Al had 4 As at 2.45 Å. At a charge of −1, it has 4 As at 2.79 to 3.02 Å, where Al had 4 As at 2.45 Å, and lies 0.5 Å off the site, and one As atom has moved 1.1 Å away from the defect's site.", "The defect's own relaxation in HSE06 gained 0.01 eV at +1, 0.00 eV at 0 and 0.00 eV at −1.", "Of that relaxation, 0.03 eV is the correction for the cell's size, mostly for the ions' polarisation beyond it. The motion and its forces are only those within the cell. By the forces that set off that motion, the phonons' mean energy is 26 meV, and so the Huang–Rhys factor is 8.6. That makes the band 0.18 eV wide at half its height in the cold, and 0.26 eV at 300 K. The two states' parabolas cross 1.8 eV up, which is the classical barrier to capture without light. Any error in HSE06's gap passes into these energies. Stiff modes rule the phonons' mean energy, so the Huang–Rhys factor is a lower bound. This hybrid's light, as it's calculated here, wasn't checked against measurement.", "The level (0/−1) lies so near the conduction-band bottom that the charge −1 may not be stable."], "on DD-RSH-CAM": ["Our DFT code then relaxed the perfect cell and three of the defect's structures in DD-RSH-CAM, on the same lattice. The perfect cell's atoms moved by up to 0.01 Å, which gained 0.01 eV, and the defect's structures were given the same moves beforehand. The valence-band top and the gap of 2.01 eV are DD-RSH-CAM's by our DFT code for the crystal's own cell, whose atoms were relaxed likewise, but on a k-mesh and with its symmetry kept. That narrowed the gap by 0.01 eV. DD-RSH-CAM's share of exact exchange falls from 100% at short range to 10% at long range, which is the inverse of the crystal's electronic permittivity, and is half way between at 0.4 Å.", "At each structure's end our DFT code searched for a lower electronic state, with the net spin free. The atoms were held in that search, so it can miss a state that is lower only once they have moved. For the states that count it found none more than 0.03 eV lower.", "With r²SCAN, VASP also relaxed the states that are stable or nearly so in a larger supercell, of 96 atoms whose images lie 13.9 Å apart, and corrected them likewise. That changed their energies by −0.03 eV at +1, −0.02 eV at 0 and 0.00 eV at −1. In that cell they and the perfect crystal were last relaxed with four k-points in place of one, which by itself changed their energies by up to 0.06 eV. DD-RSH-CAM wasn't run in that cell, and its energies at those charges are given the same changes. Any other charge takes the change of the nearest one that was repeated.", "As the Fermi level rises through the gap, the defect's charge goes from +1 to 0, then −1. (+1/0) lies 1.56 eV above the valence-band top and 0.45 eV below the conduction-band bottom. (0/−1) lies 1.85 eV above the valence-band top and 0.17 eV below the conduction-band bottom.", "Counting from the valence-band top, the study from r²SCAN's energies, in HSE06's gap of 1.8 eV, has (+1/0) at 1.39 eV; (0/−1) at 1.80 eV. That puts (+1/0) 0.46 eV and (0/−1) 0.04 eV below HSE06's conduction-band bottom.", "At a charge of +1, it has 4 As at 2.65 Å, where Al had 4 As at 2.45 Å. At a charge of 0, with one unpaired electron and 65% of the atoms' spin on four As and one Pb, it has 4 As at 2.74 Å, where Al had 4 As at 2.45 Å. At a charge of −1, it has 4 As at 2.79 to 3.01 Å, where Al had 4 As at 2.45 Å, and lies 0.5 Å off the site, and one As atom has moved 1.1 Å away from the defect's site.", "The defect's own relaxation in DD-RSH-CAM gained 0.00 eV at +1, 0.00 eV at 0 and 0.01 eV at −1.", "At a charge of 0 the defect can capture a hole from the valence-band top, which frees 1.56 eV. The atoms then move, by 2.2 amu^½ Å in mass-weighted distance, and give 0.21 eV to phonons, so the emission peaks at 1.35 eV. Of that relaxation, 0.03 eV is the correction for the cell's size, mostly for the ions' polarisation beyond it. The motion and its forces are only those within the cell. By the forces that set off that motion, the phonons' mean energy is 27 meV, and so the Huang–Rhys factor is 7.8. That makes the band 0.18 eV wide at half its height in the cold, and 0.25 eV at 300 K. The two states' parabolas cross 2.2 eV up, which is the classical barrier to capture without light. Any error in DD-RSH-CAM's gap passes into these energies. Stiff modes rule the phonons' mean energy, so the Huang–Rhys factor is a lower bound. This hybrid's light, as it's calculated here, wasn't checked against measurement."]}, "run_times": ["HSE06 single point, with a search for lower states, in our DFT code, 2 runs (48 atoms): 57 to 100 s each on 8 vCPUs (AMD EPYC).", "HSE06 relaxation, with a search for lower states, in our DFT code, 4 runs (48 atoms): 65 to 315 s each on 8 vCPUs (AMD EPYC).", "HSE06 band edges of the host in our DFT code (4 atoms): 5 s on 16 vCPUs (AMD EPYC).", "HSE06 relaxation of the host's own cell in our DFT code (4 atoms): 9 s on 8 vCPUs (AMD EPYC).", "HSE06 band edges of the host in our DFT code (4 atoms): 15 s on 8 vCPUs (Intel Xeon).", "DD-RSH-CAM single point, with a search for lower states, in our DFT code, 2 runs (48 atoms): 61 to 183 s each on 8 vCPUs (AMD EPYC).", "DD-RSH-CAM relaxation, with a search for lower states, in our DFT code, 4 runs (48 atoms): 120 to 419 s each on 8 vCPUs (AMD EPYC).", "DD-RSH-CAM band edges of the host in our DFT code (4 atoms): 6 s on 16 vCPUs (AMD EPYC).", "DD-RSH-CAM relaxation of the host's own cell in our DFT code (4 atoms): 11 s on 8 vCPUs (AMD EPYC).", "DD-RSH-CAM band edges of the host in our DFT code (4 atoms): 22 s on 8 vCPUs (Intel Xeon).", "HSE06 single point of a reference in our DFT code, 2 runs (1 atoms): 11 to 15 s each on 8 vCPUs (AMD EPYC).", "r²SCAN single point, with a search for lower states, in our DFT code, 4 runs (48 atoms): 27 to 129 s each on 8 vCPUs (AMD EPYC, Intel Xeon).", "r²SCAN single point of a reference in our DFT code, 2 runs (1 atoms): 2 to 4 s each on 8 vCPUs (AMD EPYC, Intel Xeon).", "G₀W₀ of the host in our DFT code (4 atoms): 7 s on 16 vCPUs (AMD EPYC).", "G₀W₀ of a doped supercell in our DFT code, 2 runs (48 atoms): 39 s each on 16 vCPUs (AMD EPYC)."]}